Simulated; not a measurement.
{"formula": "LiCe2CuO2Te2", "space_group": "P-4m2", "property": "orbital make-up of the electronic states", "method": {"name": "r²SCAN, with Löwdin's projections of the states", "program": "our DFT code", "known_error": "In our tests on 61 crystals, our DFT code and VASP agreed within 0.05 eV on a centre and 1 point on a share nine times in ten, but another choice of orbitals often changes a share by 10 to 60% of itself, and typically moves a centre by 0.1 eV, or by 0.3 for an early metal's d and 0.7 for a metal's p."}, "notes": ["Our DFT code projects the states on free atoms' orbitals, made orthogonal by Löwdin's method, and our own script averages over energy, so counts and shares are approximate.", "A shell's centre is the mean energy of the middle 80% of its filled states, over all its element's atoms, and its marks are the means around their 10% and 90% points. Its count includes its share of the bonds, so a formally empty shell has one too.", "What a shell has below the lowest energy that is counted, as in the 2s bands of N, O and F, is left out, so its count can be short.", "Energies are from the valence-band top, and states are counted down to −12 eV, or −17 for Te 5s. A shell may have gaps between its marks, so its centre is a mean and needn't be a level. Weight in a distant band can pull a mark far out, and the centre too.", "The shares of the highest filled and the lowest empty state are means over any states that are degenerate with them. Those within 0.3 eV can differ, since a flatter band nearby can outweigh that state.", "The rest of the states lies in shells that aren't named, such as most elements' outer s, or in no orbital, as between the atoms. Most metals' empty p shells aren't projected on, so their neighbours' counts and shares take in part of that weight.", "The d shell of Ce is wide enough to take in part of the neighbours' states, so its weight in the filled states can be too high.", "These states are calculated without spin–orbit coupling, which would split Ce 4f and Te 5p.", "The remaining notes are on the crystal's structure and ground state.", "r²SCAN leaves the 4f electron of trivalent Ce at the Fermi level, which can make an insulator a metal. A partly filled 4f shell has several states in r²SCAN, and a calculation can end in one that is up to 0.1 eV per atom above the lowest.", "Beside the open 4f shell of trivalent Ce, Eu or Yb, the gap in r²SCAN usually opens at the 4f levels, and was 4 to 8 times too narrow in our tests on five oxides.", "r²SCAN can choose the wrong magnetic order, or give one to a crystal that really has none."], "caution": "The crystal's structure or ground state is in some doubt; see the notes after the results.", "values": {"filled_shells": {"Ce 5d": {"electrons_per_atom": 1.3, "centre_eV": -4.77, "lower_mark_eV": -6.8, "upper_mark_eV": -2.5}, "Ce 4f": {"electrons_per_atom": 1.2, "centre_eV": -0.44, "lower_mark_eV": -4.0, "upper_mark_eV": 0.0}, "Cu 3d": {"electrons_per_atom": 9.9, "centre_eV": -2.74, "lower_mark_eV": -3.8, "upper_mark_eV": -1.6}, "O 2p": {"electrons_per_atom": 4.7, "centre_eV": -4.65, "lower_mark_eV": -5.4, "upper_mark_eV": -3.6}, "Te 5s": {"electrons_per_atom": 1.7, "centre_eV": -11.83, "lower_mark_eV": -12.2, "upper_mark_eV": -10.2}, "Te 5p": {"electrons_per_atom": 4.9, "centre_eV": -3.35, "lower_mark_eV": -5.2, "upper_mark_eV": -1.5}}, "shares_within_0.3_eV_of_the_valence_band_top_percent": {"Ce 4f": 97, "Ce 5d": 1, "O 2p": 1, "Te 5p": 1}, "shares_within_0.3_eV_of_the_conduction_band_bottom_percent": {"Ce 4f": 93, "Ce 5d": 4, "Te 5p": 1, "O 2p": 1, "the rest": 2}, "shares_of_the_highest_filled_state_percent": {"Ce 4f": 96, "Ce 5d": 1, "O 2p": 1, "Te 5p": 1}, "shares_of_the_lowest_empty_state_percent": {"Ce 4f": 79, "Ce 5d": 15, "the rest": 6}}, "structure": {"cell": {"a": 4.166, "c": 9.414}, "sites": [["Li", "1a", 0, 0, 0], ["Ce", "2g", 0, 0.5, 0.3778], ["Cu", "1b", 0.5, 0.5, 0], ["O", "1c", 0.5, 0.5, 0.5], ["O", "1d", 0, 0, 0.5], ["Te", "2g", 0, 0.5, 0.8229]], "relaxed_in": "r²SCAN", "starting_structure": "a calculated one from the Open Quantum Materials Database"}, "ground_state": {"method": "r²SCAN", "program": "our DFT code", "energy_above_hull_meV_per_atom": 9, "magnetic_order": "antiferromagnetic", "kind_of_order_is_decided_in_this_method": false}, "notes_on_the_results": {"notes": ["The remaining notes are on the crystal's structure and ground state.", "The magnetic order is undecided, since the states that were compared may fill their orbitals differently."]}, "run_times": {"this_property": ["Our DFT code, r²SCAN single point with density of states (32 atoms, 48 k-points, 294-point k-mesh for the density of states, spin-polarised): 12 min on 16 vCPUs (Intel Xeon)."]}}